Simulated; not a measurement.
{"formula": "BaMnBiF", "space_group": "P4/nmm", "property": "phonon spectrum", "method": {"name": "harmonic phonons by finite displacements in r²SCAN+rVV10", "program": "The DFT code for the forces and phonopy 4.13 for the interpolation, with our own scripts for the force constants and sums", "known_error": "In our tests of r²SCAN on magnetic insulators, mostly with a U, the highest optical frequency at Γ, without any longitudinal shift, was typically 1% from the measured one and at worst 35% (17 crystals), and the entropy, which lacks the spins' part, up to 22% too low (4)."}, "notes": ["The force constants are from frozen waves at 6 distinct wavevectors, on a superlattice that is at least 9 Å across.", "The LO–TO splitting is from Born charges and ε∞ found by perturbation theory with PBEsol+U, on the crystal as relaxed in PBEsol+U, with a U of 3.9 eV on Mn, so the longitudinal modes and the highest frequency are less sure than the rest.", "The optical frequencies at Γ are without the shift of the longitudinal modes.", "On a superlattice under 10 Å across the displacements may be off by 5% or more, since it has few of the long waves on which they rest.", "The sums over the modes are given whether or not the crystal survives to each temperature, and leave out anharmonicity, thermal expansion and the spins' part.", "An instability between the calculated wavevectors could be missed, as could a weak one to a uniform strain.", "The Debye temperature is that of a Debye spectrum with the same mean frequency, and can lie far from the usual one, which rests on the sound waves.", "The dispersion's lines are in the reciprocal axes of the conventional cell, and run from Γ up to the wave that doubles the primitive cell. A point with * is interpolated, which is least sure for the lowest branches, and can make a real mode imaginary. At ζ = 0 the longitudinal modes have their shift for that direction. On a superlattice under 10 Å across, a low mode with * can be off by half or more, as one was in our test of HfVGe.", "The vibrations are calculated without spin–orbit coupling, which can shift them with such heavy atoms.", "The remaining notes are on the crystal's structure and ground state.", "Without spin–orbit coupling, the gap in r²SCAN+rVV10 of a compound of Pb, Bi or Po can be far wider than the real one, as it is in PbTe and Bi₂Te₃.", "With spin–orbit coupling a gap in r²SCAN+rVV10 is usually too narrow, so it needn't be nearer the real one than the gap without.", "r²SCAN+rVV10 can choose the wrong magnetic order, or give one to a crystal that really has none."], "structure": {"origin_choice": 2, "cell": {"a": 4.526, "c": 9.79}, "sites": [["Ba", "2c", 0.25, 0.25, 0.358], ["Mn", "2a", 0.75, 0.25, 0], ["Bi", "2c", 0.25, 0.25, 0.8259], ["F", "2b", 0.75, 0.25, 0.5]], "relaxed_in": "r²SCAN+rVV10", "starting_structure": "a calculated one from the Open Quantum Materials Database"}, "values": {"has_imaginary_modes": false, "highest_frequency_cm-1": 316, "optical_frequencies_at_gamma_cm-1": [57, 57, 65, 66, 66, 92, 94, 94, 121, 154, 158, 158, 162, 162, 192, 200, 204, 204, 232, 232, 238], "highest_longitudinal_frequency_at_gamma_cm-1": 312, "frequencies_at_zone_boundary_cm-1": {"Z": [34, 34, 36, 36, 39, 53, 72, 72, 93, 93, 101, 121, 154, 158, 158, 162, 162, 195, 200, 205, 205, 232, 232, 316], "X": [43, 43, 54, 54, 74, 74, 75, 75, 88, 88, 127, 127, 154, 154, 159, 159, 181, 181, 206, 206, 218, 218, 241, 241], "R": [52, 52, 54, 54, 60, 60, 75, 75, 93, 93, 127, 127, 155, 155, 159, 159, 181, 181, 204, 204, 218, 218, 243, 243], "M": [58, 58, 62, 62, 77, 77, 89, 89, 91, 91, 134, 134, 141, 141, 164, 164, 180, 180, 193, 193, 201, 201, 265, 265], "A": [60, 60, 63, 63, 75, 75, 79, 79, 100, 100, 132, 132, 141, 141, 164, 164, 181, 181, 193, 193, 201, 201, 264, 264]}, "dispersion_cm-1": {"(ζ, 0, 0)": {"ζ = 0": [0, 0, 0, 57, 57, 65, 66, 69, 92, 94, 94, 121, 153, 158, 162, 162, 165, 192, 200, 204, 231, 232, 232, 238], "ζ = 1/8*": [17, 22, 31, 54, 57, 66, 66, 69, 92, 96, 100, 117, 151, 158, 162, 162, 168, 190, 202, 205, 226, 231, 234, 236], "ζ = 1/4*": [33, 42, 49, 50, 57, 66, 68, 77, 88, 99, 114, 115, 149, 158, 160, 161, 174, 187, 205, 208, 211, 228, 237, 239], "ζ = 3/8*": [43, 46, 47, 57, 60, 70, 77, 82, 85, 92, 122, 124, 150, 158, 158, 160, 178, 184, 205, 207, 213, 223, 239, 241], "ζ = 1/2": [43, 43, 54, 54, 74, 74, 75, 75, 88, 88, 127, 127, 154, 154, 159, 159, 181, 181, 206, 206, 218, 218, 241, 241]}, "(ζ, ζ, 0)": {"ζ = 0": [0, 0, 0, 57, 57, 65, 66, 69, 92, 94, 94, 121, 153, 158, 162, 162, 165, 192, 200, 204, 231, 232, 232, 238], "ζ = 1/8*": [26, 30, 41, 50, 62, 65, 68, 69, 98, 98, 100, 115, 146, 160, 163, 164, 169, 189, 196, 211, 220, 227, 237, 239], "ζ = 1/4*": [46, 46, 51, 53, 71, 73, 75, 81, 95, 102, 114, 118, 139, 153, 166, 168, 174, 183, 192, 203, 214, 215, 249, 250], "ζ = 3/8*": [53, 56, 57, 65, 68, 80, 85, 85, 94, 98, 128, 128, 139, 146, 166, 166, 178, 179, 190, 199, 201, 209, 260, 261], "ζ = 1/2": [58, 58, 62, 62, 77, 77, 89, 89, 91, 91, 134, 134, 141, 141, 164, 164, 180, 180, 193, 193, 201, 201, 265, 265]}, "(0, 0, ζ)": {"ζ = 0": [0, 0, 0, 57, 57, 66, 66, 77, 92, 94, 94, 121, 153, 158, 158, 162, 162, 196, 200, 204, 204, 232, 232, 312], "ζ = 1/8*": [9, 9, 12, 54, 54, 67, 67, 74, 94, 94, 94, 121, 153, 158, 158, 162, 162, 196, 200, 204, 204, 232, 232, 312], "ζ = 1/4*": [18, 18, 23, 49, 49, 66, 69, 69, 94, 94, 97, 121, 153, 158, 158, 162, 162, 196, 200, 204, 204, 232, 232, 314], "ζ = 3/8*": [27, 27, 33, 43, 43, 58, 71, 71, 93, 93, 100, 121, 153, 158, 158, 162, 162, 195, 200, 205, 205, 232, 232, 315], "ζ = 1/2": [34, 34, 36, 36, 39, 53, 72, 72, 93, 93, 101, 121, 154, 158, 158, 162, 162, 195, 200, 205, 205, 232, 232, 316]}}, "density_of_states": {"bin_width_cm-1": 20, "percent_of_modes": [0, 3, 13, 14, 11, 4, 5, 8, 13, 8, 11, 3, 6, 1, 0, 0]}, "mean_frequency_cm-1": 135, "mean_frequency_by_element_cm-1": {"Ba": 94, "Mn": 149, "Bi": 80, "F": 215}, "debye_temperature_of_the_mean_frequency_K": 258, "widest_gap_cm-1": 0, "zero_point_energy_meV_per_atom": 25.0, "vibrational_free_energy_meV_per_atom": {"50 K": 24, "100 K": 18, "200 K": -7, "298 K": -43, "600 K": -197, "1000 K": -461}, "vibrational_entropy_J_per_K_mol_atoms": {"50 K": 6.3, "100 K": 16.1, "200 K": 30.5, "298 K": 39.9, "600 K": 56.9, "1000 K": 69.6}, "isochoric_heat_capacity_J_per_K_mol_atoms": {"50 K": 10.2, "100 K": 18.1, "200 K": 22.7, "298 K": 23.9, "600 K": 24.7, "1000 K": 24.8}, "isochoric_specific_heat_at_298_K_J_per_g_K": 0.228, "mean_on_site_force_constant_N_per_m": {"Ba": 84, "Mn": 77, "Bi": 100, "F": 53}, "rms_displacement_along_one_axis_at_298_K_Å": {"Ba": 0.102, "Mn": 0.11, "Bi": 0.101, "F": 0.116}, "rms_displacement_along_one_axis_at_0_K_Å": {"Ba": 0.039, "Mn": 0.049, "Bi": 0.035, "F": 0.067}, "rms_displacement_by_axis_at_298_K_Å": {"Ba": {"c": 0.114, "perpendicular to c": 0.095}, "Mn": {"c": 0.112, "perpendicular to c": 0.11}, "Bi": {"c": 0.104, "perpendicular to c": 0.1}, "F": {"c": 0.123, "perpendicular to c": 0.112}}}, "ground_state": {"method": "r²SCAN+rVV10", "program": "dft", "energy_above_hull_meV_per_atom": 0, "magnetic_order": "antiferromagnetic"}, "notes_on_the_results": {"notes": ["The zone's boundary is listed only where a wave doubles the cell. The softest mode there has 73% of its kinetic energy on Bi and 21% on Mn, and moves the atoms mostly perpendicular to c.", "The spectrum has no gap wider than 6 cm⁻¹.", "The forces are those of its calculated antiferromagnetic order at 0 K."]}, "run_times": {"this_property": ["r²SCAN+rVV10 single point (16 atoms, 64 k-points, spin-polarised): 39 s on 4 vCPUs (AMD EPYC).", "r²SCAN+rVV10 single point, 23 runs (spin-polarised): from 16 s (16 atoms, 64 k-points) to 97 s (32 atoms, 32 k-points) on 16 vCPUs, summing to 19 min.", "PBEsol+U single point, 2 runs (16 atoms, spin-polarised): 15 s (32 k-points) and 22 s (98 k-points) on 4 vCPUs (AMD EPYC).", "PBEsol+U relaxation (16 atoms, 32 k-points, spin-polarised, 6 steps): 27 s on 4 vCPUs (AMD EPYC).", "PBEsol+U single point with band energies (16 atoms, 98 k-points, bands at 64 k-points, spin-polarised): 21 s on 16 vCPUs (AMD EPYC).", "PBEsol+U single point with band energies, 5 runs (16 atoms, 98 k-points, spin-polarised): from 20 s (bands at 6 k-points) to 24 s (bands at 9 k-points) on 4 vCPUs (AMD EPYC), summing to 1.9 min.", "PBEsol+U DFPT permittivity and Born charges with their ground state (16 atoms, 50 k-points, 6×6×6 k-mesh for the field's response in a reduced basis, spin-polarised): 4.3 min on 16 vCPUs (AMD EPYC).", "PBEsol+U DFPT permittivity and Born charges with their ground state (16 atoms, 256 k-points, 1,024-point k-mesh for the field's response in a reduced basis, spin-polarised): 6.7 min on 32 vCPUs (AMD EPYC).", "phonopy, phonon spectrum and thermal properties from given force constants (8 atoms): 1 s on 4 vCPUs (AMD EPYC).", "phonopy, phonon density of states from given force constants (8 atoms): 1 s on 4 vCPUs (AMD EPYC).", "phonopy, phonon dispersion from given force constants (8 atoms): 1 s on 4 vCPUs (AMD EPYC).", "Together these used 10 vCPU-hours."]}}